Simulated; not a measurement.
{"material": "GaN with La on 16.7% of the cation sites, as a (0001) film at +2% biaxial strain", "series": ["GaN with 8 X on cation sites, in a cell of 48 formula units, as a film at +2% strain: the element X changes", "Wurtzites with 8 La on cation sites, in a cell of 48 formula units, as a film at +2% strain: the host changes", "GaN with n La on cation sites, in a cell of 48 formula units, as a film at +2% strain: the number n changes", "GaN with 8 La on cation sites, in a cell of 48 formula units, as a film: the strain changes"], "method": "Plane-wave PAW DFT in our DFT code, with static nuclei, in a neutral periodic cell of 48 formula units, Ga40La8N48. Structures were searched with the learned potential PET-MAD, which also proposed the steps, and relaxed on r²SCAN+rVV10's forces at the k-point (¼, ¼, ¼). Values in r²SCAN, PBEsol and LDA are each relaxed again in that functional, on its own lattice, and HSE06's are single points on the r²SCAN+rVV10 structures. Energies, gaps and charges are taken on four k-points that include Γ, after a search for lower electronic states, which also tries spin in the main method, and in the others if the gap is narrow. A gap is between the last filled and the first empty level there, a defect's included. The smooth cutoff is centred at 570 eV, or 510 eV in HSE06. The film is a bulk cell with no surfaces, whose plane is held at this strain from the same composition's stress-free wurtzite phase (positive is tensile). Its height is free. The cations are in one fixed quasi-random arrangement. Coordinations are Hoppe's effective ones, with their weighted bond lengths. The dopants' and vacancies' sites aren't searched again in the reversed state, so it can differ in energy. Uniform reversal is a climbing elastic band on which the columns of atoms along c are held in step. The atoms are otherwise free. A barrier is its top over the starting state. That top wasn't tested for a second unstable direction, so a lower way may lie beside it. The polarisation is half the charge that a reversal moves along c, by Berry phases. Those phases, and the images' and the reversed state's energies, are at (¼, ¼, ¼). The steepest slope is the field along c at which the band's own path would run downhill throughout. Nothing is relaxed in a field, so it only estimates the intrinsic coercive field. Real films switch by nuclei and moving walls, at lower fields. The free path holds no atoms, and its barrier depends on the cell's size. It was searched with PET-MAD, on which its way between the saddles rests. The other methods have only the saddle that is highest in the main one.", "known_errors": ["The checks against measurements give mean differences, for r²SCAN+rVV10 unless another method is named. Our marks were set beforehand. A value's is in brackets, and changes between compositions or stresses have to be within 50% of their size, with 80% going the right way.", "The polarisation, against the remanent one of AlScN, AlBN, AlYN, AlGdN, GaScN and ZnMgO films: 7% off on 15 values (mark 10%); the changes are 37% off; 6 of 6 go the right way. This met our marks.", "The steepest slope of a uniform reversal's energy against its polarisation, in stress-free cells, against alloy films' coercive fields: 4.0 times as large on 9 values (mark 50%). This missed our marks. In clamped AlScN it's 6 times. Films switch by nuclei and moving walls.", "That slope's relative changes, against those of coercive fields: the changes are 39% off; 12 of 14 go the right way. This met our marks.", "Barriers have no measured values. Other dopants weren't checked, nor the effects of vacancies.", "VASP's r²SCAN+rVV10 differs by 1% on 6 barriers (of 228 meV per formula unit on average).", "In undoped crystals, on 24 barriers (of 409 meV per formula unit on average), the differences from the RPA are 3% for r²SCAN+rVV10, 4% for r²SCAN, 8% for PBEsol, 4% for LDA and 2% for HSE06.", "The free path is searched twice, the second time harder, and the lower sound one is kept. ", "Our DFT code warns that the Berry phases' mesh is coarse, but 2×2×4 k-points changed 7 polarisations by 0.2% at most.", "Another quasi-random arrangement of the dopants changed 12 uniform barriers by 4% on average, and 19 meV per formula unit at most."], "starting_state": {"r²SCAN+rVV10": {"a_A": 3.379, "c_A": 5.256, "c_over_a": 1.556, "mean_u": 0.3861, "least_and_most_buckling_of_a_column_A": [0.12, 0.73], "volume_per_cation_site_A3": 25.99, "by_element": {"Ga": {"coordination": 3.9, "bond_A": 1.982, "bader_charge_e": 1.61}, "La": {"coordination": 4.1, "bond_A": 2.37, "bader_charge_e": 1.87}, "N": {"coordination": 3.5, "bond_A": 1.996, "bader_charge_e": -1.66}}, "mean_stress_in_the_plane_GPa": 5.9}, "gap_eV": {"r²SCAN+rVV10": 1.6, "HSE06": 2.47}}, "uniform_reversal": {"by the layered hexagonal structure": {"motion": "Each buckled layer flattens, and buckles the other way.", "barrier_meV_per_formula_unit": {"r²SCAN+rVV10": 392.7, "r²SCAN": 385.9, "PBEsol": 367.1, "LDA": 387.0, "HSE06": 393.7}, "polarisation_uC_per_cm2": {"r²SCAN+rVV10": 112.5, "r²SCAN": 112.0, "PBEsol": 111.6, "LDA": 113.8}, "steepest_slope_as_a_field_there_and_back_MV_per_cm": {"r²SCAN+rVV10": [34.0, 34.0], "r²SCAN": [33.8, 34.0], "PBEsol": [31.9, 32.3], "LDA": [34.0, 34.5]}, "reversed_state's_energy_meV_per_formula_unit": {"r²SCAN+rVV10": 7.3, "r²SCAN": 6.6, "PBEsol": 6.1, "LDA": 7.2}, "r²SCAN+rVV10": {"anions'_mean_travel_against_the_cations_A": 1.198, "effective_charge_of_an_anion_over_that_travel_e": -3.05, "images": {"charge_switched_uC_per_cm2": [0.0, 1.2, 6.5, 21.8, 46.7, 78.8, 113.8, 148.9, 179.7, 203.2, 218.5, 224.1, 224.9], "energy_meV_per_formula_unit": [0.0, 2.7, 21.1, 91.8, 225.6, 349.4, 393.5, 348.1, 227.3, 100.5, 29.7, 9.8, 7.3], "largest_force_left_eV_per_A": 0.06}}, "top": {"r²SCAN+rVV10": {"a_A": 3.379, "c_A": 5.205, "c_over_a": 1.54, "mean_u": 0.5015, "least_and_most_buckling_of_a_column_A": [-0.03, 0.0], "volume_per_cation_site_A3": 25.73, "by_element": {"Ga": {"coordination": 3.4, "bond_A": 1.922, "bader_charge_e": 1.63}, "La": {"coordination": 4.2, "bond_A": 2.355, "bader_charge_e": 1.87}, "N": {"coordination": 2.9, "bond_A": 1.925, "bader_charge_e": -1.67}}, "mean_stress_in_the_plane_GPa": -3.8}, "gap_eV": {"r²SCAN+rVV10": 1.42, "HSE06": 2.28}}}}, "lowest_free_path_found": {"search": "PET-MAD relaxed 10 paths, towards 1 reversed state. The one that was kept, by its r²SCAN+rVV10 top, began as the route by the layered hexagonal structure, taken by single columns. It has 22 high summits in PET-MAD, of which r²SCAN+rVV10 refined 1.", "barrier_meV_per_formula_unit": {"r²SCAN+rVV10": 63.3, "r²SCAN": 56.9, "PBEsol": 60.4, "LDA": 65.1, "HSE06": 55.6}, "r²SCAN+rVV10": {"barrier_eV_per_cell": 3.04, "barrier_over_the_lowest_uniform_one": 0.16, "columns_at_the_top": {"under a fifth of the way": 10, "on their way": 1, "over four fifths of the way": 13}}, "top": {"r²SCAN+rVV10": {"a_A": 3.379, "c_A": 5.37, "c_over_a": 1.589, "mean_u": 0.4989, "least_and_most_buckling_of_a_column_A": [-0.77, 0.82], "volume_per_cation_site_A3": 26.55, "by_element": {"Ga": {"coordination": 3.8, "bond_A": 1.97, "bader_charge_e": 1.62}, "La": {"coordination": 4.3, "bond_A": 2.408, "bader_charge_e": 1.89}, "N": {"coordination": 3.4, "bond_A": 1.982, "bader_charge_e": -1.66}}, "mean_stress_in_the_plane_GPa": 5.3}, "gap_eV": {"r²SCAN+rVV10": 1.47, "HSE06": 2.32}}}, "changes": {"from": "GaN with La on 16.7% of the cation sites, as a (0001) film at 0% biaxial strain", "the barrier to uniform reversal by the layered hexagonal structure, in meV per formula unit": {"r²SCAN+rVV10": -56.2, "r²SCAN": -48.7, "PBEsol": -56.3, "LDA": -59.8, "HSE06": -50.7, "methods_agree_on_the_sign": "yes"}, "the barrier on the lowest free path found, in meV per formula unit": {"r²SCAN+rVV10": -6.7, "r²SCAN": -4.7, "PBEsol": -3.9, "LDA": -6.1, "HSE06": -2.1, "methods_agree_on_the_sign": "yes"}, "the polarisation that reverses by the layered hexagonal structure, in μC/cm²": {"r²SCAN+rVV10": -7.8, "r²SCAN": -7.6, "PBEsol": -8.2, "LDA": -8.4, "methods_agree_on_the_sign": "yes"}}, "r²SCAN+rVV10_structure_at_the_top_by_the_layered_hexagonal_structure": {"cell_A": [[10.138, 0.0, 0.0], [0.0, 11.706, 0.0], [0.0, 0.0, 10.409]], "fractional_positions": {"Ga": "0.9952 0.0048 0.9596; 0.1611 0.2401 0.9650; 0.9989 0.1638 0.2211; 0.1736 0.4115 0.1719; 0.9917 0.9971 0.4876; 0.1469 0.2441 0.4731; 0.9891 0.1668 0.7289; 0.1604 0.3984 0.7489; 0.0013 0.4970 0.9371; 0.1532 0.7585 0.9637; 0.0133 0.6830 0.2128; 0.1628 0.9359 0.1759; 0.9907 0.4980 0.5199; 0.1509 0.7496 0.4669; 0.9904 0.6730 0.7399; 0.1557 0.9299 0.7562; 0.3358 0.0075 0.9635; 0.5016 0.2541 0.9803; 0.3283 0.1759 0.2074; 0.5116 0.3956 0.2106; 0.5010 0.2475 0.4565; 0.3264 0.1588 0.7263; 0.3381 0.4933 0.9658; 0.4975 0.7478 0.9435; 0.4969 0.9375 0.2189; 0.5068 0.7511 0.4957; 0.5057 0.9205 0.7221; 0.8315 0.2591 0.9723; 0.6740 0.1590 0.2543; 0.6715 0.9946 0.4792; 0.8348 0.2483 0.4847; 0.6673 0.1571 0.6935; 0.8346 0.4154 0.7242; 0.6740 0.5008 0.9759; 0.8399 0.7439 0.9710; 0.8499 0.9211 0.2511; 0.6684 0.5005 0.4720; 0.8409 0.7467 0.4877; 0.6827 0.6726 0.7286; 0.8365 0.9160 0.7056", "La": "0.3230 0.0000 0.4682; 0.5145 0.4042 0.7191; 0.3207 0.6655 0.2091; 0.3059 0.4787 0.4438; 0.3153 0.6721 0.7176; 0.6740 0.0007 0.9755; 0.8696 0.4239 0.2400; 0.6677 0.6791 0.2227", "N": "0.0026 0.0081 0.2170; 0.1544 0.2479 0.1832; 0.9958 0.1565 0.4993; 0.1106 0.3941 0.4615; 0.9908 0.0042 0.7320; 0.1619 0.2356 0.7563; 0.9845 0.1684 0.9526; 0.1667 0.4128 0.9620; 0.0666 0.5338 0.2284; 0.1463 0.7789 0.1576; 0.0054 0.6583 0.5078; 0.1331 0.9025 0.4675; 0.0025 0.4938 0.7309; 0.1326 0.7733 0.7750; 0.9917 0.6566 0.9462; 0.1671 0.9402 0.9669; 0.3302 0.0119 0.2127; 0.5063 0.2347 0.2374; 0.3205 0.2012 0.4497; 0.5217 0.4081 0.4676; 0.3237 0.9968 0.7199; 0.4950 0.2121 0.6988; 0.3396 0.1712 0.9846; 0.5022 0.4151 0.9614; 0.3452 0.4609 0.2028; 0.4887 0.7856 0.2116; 0.3281 0.6909 0.4708; 0.5215 0.9091 0.5069; 0.3082 0.4785 0.7083; 0.5240 0.7545 0.7294; 0.3346 0.6580 0.9626; 0.4759 0.9082 0.9360; 0.6728 0.9970 0.2330; 0.8383 0.2314 0.2603; 0.6663 0.1595 0.4745; 0.8267 0.4201 0.4886; 0.6776 0.9987 0.7233; 0.8256 0.2525 0.6980; 0.6683 0.1941 0.9745; 0.8451 0.4176 0.9764; 0.6589 0.4842 0.1880; 0.8675 0.7612 0.2688; 0.6663 0.6616 0.4784; 0.8325 0.9160 0.4748; 0.6996 0.5173 0.7607; 0.8363 0.7556 0.6913; 0.6699 0.6747 0.9729; 0.8629 0.8976 0.9834"}}, "run_times": ["one route's r²SCAN+rVV10 relaxations and elastic bands in our DFT code, with starts and steps from PET-MAD (96 atoms): 768 s on 8 vCPUs (AMD EPYC).", "a search for paths with PET-MAD, and its r²SCAN+rVV10 saddles in our DFT code, 2 runs (96 atoms): 3,583 to 9,297 s each on 8 vCPUs (AMD EPYC, Intel Xeon).", "r²SCAN+rVV10 single points in our DFT code, with a search for lower electronic states and Bader charges (96 atoms): 850 s on 8 vCPUs (AMD EPYC 9755).", "the phases, bands and saddle relaxed again in r²SCAN, in our DFT code, with steps from PET-MAD (96 atoms): 785 s on 8 vCPUs (Intel Xeon).", "r²SCAN single points in our DFT code, with a search for lower electronic states (96 atoms): 149 s on 8 vCPUs (Intel Xeon).", "the phases, bands and saddle relaxed again in PBEsol, in our DFT code, with steps from PET-MAD (96 atoms): 788 s on 8 vCPUs (Intel Xeon).", "PBEsol single points in our DFT code, with a search for lower electronic states (96 atoms): 98 s on 8 vCPUs (Intel Xeon).", "the phases, bands and saddle relaxed again in LDA, in our DFT code, with steps from PET-MAD (96 atoms): 828 s on 8 vCPUs (Intel Xeon).", "LDA single points in our DFT code, with a search for lower electronic states (96 atoms): 121 s on 8 vCPUs (Intel Xeon).", "HSE06 single points in our DFT code, with a search for lower electronic states (96 atoms): 3,188 s on 16 vCPUs (Intel Xeon).", "r²SCAN+rVV10 single points in our DFT code, with a search for lower electronic states and Berry phases (96 atoms): 472 s on 8 vCPUs (Intel Xeon).", "r²SCAN single points in our DFT code, with a search for lower electronic states and Berry phases (96 atoms): 351 s on 8 vCPUs (AMD EPYC 9755).", "PBEsol single points in our DFT code, with a search for lower electronic states and Berry phases (96 atoms): 255 s on 8 vCPUs (Intel Xeon).", "LDA single points in our DFT code, with a search for lower electronic states and Berry phases (96 atoms): 208 s on 8 vCPUs (Intel Xeon)."]}